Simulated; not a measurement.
{"formula": "Sc5MgRu6", "space_group": "Immm", "property": "orbital make-up of the electronic states", "method": {"name": "r²SCAN, with Löwdin's projections of the states", "program": "our DFT code", "known_error": "In our tests on 61 crystals, our DFT code and VASP agreed within 0.05 eV on a centre and 1 point on a share nine times in ten, but another choice of orbitals often changes a share by 10 to 60% of itself, and typically moves a centre by 0.1 eV, or by 0.3 for an early metal's d and 0.7 for a metal's p."}, "notes": ["Our DFT code projects the states on free atoms' orbitals, made orthogonal by Löwdin's method, and our own script averages over energy, so counts and shares are approximate.", "A shell's centre is the mean energy of the middle 80% of its filled states, over all its element's atoms, and its marks are the means around their 10% and 90% points. Its count includes its share of the bonds, so a formally empty shell has one too.", "Energies are from the Fermi level, and states are counted down to −12 eV, or −17 for Sc 3d. A shell may have gaps between its marks, so its centre is a mean and needn't be a level. Weight in a distant band can pull a mark far out, and the centre too.", "Densities of states are of both spins, and are converged to about 5%, except beside narrow peaks and in dips. Those at the Fermi level are averaged over about 0.1 eV, so beside a steep edge they take in its tail.", "The rest of the states lies in shells that aren't named, such as most elements' outer s, or in no orbital, as between the atoms. Most metals' empty p shells aren't projected on, so their neighbours' counts and shares take in part of that weight.", "The d shell of Sc is wide enough to take in part of the neighbours' states, so its weight in the filled states and at the Fermi level can be too high."], "values": {"filled_shells": {"Sc 3d": {"electrons_per_atom": 1.8, "centre_eV": -1.82, "lower_mark_eV": -3.2, "upper_mark_eV": -0.4}, "Ru 4d": {"electrons_per_atom": 7.6, "centre_eV": -1.62, "lower_mark_eV": -3.0, "upper_mark_eV": -0.4}}, "states_at_the_fermi_level_per_eV_per_atom": 0.97, "mean_states_per_eV_per_atom_in_ranges_from_the_fermi_level": {"−1.5 to 0 eV": 1.52, "−0.3 to 0 eV": 1.22, "0 to 0.3 eV": 0.64, "0 to 1.5 eV": 0.38}, "shares_at_the_fermi_level_percent": {"Ru 4d": 69, "Sc 3d": 16, "the rest": 15}, "states_at_the_fermi_level_per_eV_per_atom_of_its_element": {"Sc 3d": 0.36, "Ru 4d": 1.34}}, "structure": {"cell": {"a": 4.492, "b": 6.36, "c": 13.492}, "sites": [["Sc", "2a", 0, 0, 0], ["Sc", "4i", 0, 0, 0.3384], ["Sc", "4j", 0.5, 0, 0.1684], ["Mg", "2d", 0.5, 0, 0.5], ["Ru", "4h", 0, 0.2551, 0.5], ["Ru", "8l", 0, 0.2491, 0.1667]], "relaxed_in": "r²SCAN", "starting_structure": "a calculated one from the Alexandria database"}, "ground_state": {"method": "r²SCAN", "program": "our DFT code", "energy_above_hull_meV_per_atom": 60, "magnetic_order": "none"}, "notes_on_the_results": {"notes": ["Within 1.5 eV of the Fermi level the density of states, per eV and atom and averaged over about 0.1 eV, is highest (1.84) at −0.80 eV. Within 1.5 eV of the Fermi level it is lowest (0.092) at +1.45 eV."]}, "run_times": {"this_property": ["Our DFT code, r²SCAN single point with density of states (12 atoms, 8×8×8 k-mesh, 16×16×16 k-mesh for the density of states): 65 s on 16 vCPUs (AMD EPYC)."]}}